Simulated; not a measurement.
{"formula": "RuPdZnAl", "space_group": "F-43m", "property": "orbital make-up of the electronic states", "method": {"name": "r²SCAN, with Löwdin's projections of the states", "program": "our DFT code", "known_error": "In our tests on 61 crystals, our DFT code and VASP agreed within 0.05 eV on a centre and 1 point on a share nine times in ten, but another choice of orbitals often changes a share by 10 to 60% of itself, and typically moves a centre by 0.1 eV, or by 0.3 for an early metal's d and 0.7 for a metal's p."}, "notes": ["Our DFT code projects the states on free atoms' orbitals, made orthogonal by Löwdin's method, and our own script averages over energy, so counts and shares are approximate.", "A shell's centre is the mean energy of the middle 80% of its filled states, over all its element's atoms, and its marks are the means around their 10% and 90% points. Its count includes its share of the bonds, so a formally empty shell has one too.", "In our tests against measurement (in arXiv:1505.05245 and arXiv:2007.11150), r²SCAN put the d states of Zn and Cd 1.6 to 3.2 eV too high.", "Energies are from the Fermi level, and states are counted down to −12 eV, or −17 for Zn 3d and Al 3p. A shell may have gaps between its marks, so its centre is a mean and needn't be a level. Weight in a distant band can pull a mark far out, and the centre too.", "Densities of states are of both spins, and are converged to about 5%, except beside narrow peaks and in dips. Those at the Fermi level are averaged over about 0.1 eV, so beside a steep edge they take in its tail.", "The rest of the states lies in shells that aren't named, such as most elements' outer s, or in no orbital, as between the atoms. Most metals' empty p shells aren't projected on, so their neighbours' counts and shares take in part of that weight."], "values": {"filled_shells": {"Ru 4d": {"electrons_per_atom": 7.8, "centre_eV": -1.88, "lower_mark_eV": -5.0, "upper_mark_eV": -0.6}, "Pd 4d": {"electrons_per_atom": 9.4, "centre_eV": -3.74, "lower_mark_eV": -5.8, "upper_mark_eV": -1.8}, "Zn 3d": {"electrons_per_atom": 10.0, "centre_eV": -7.18, "lower_mark_eV": -7.4, "upper_mark_eV": -6.1}, "Al 3p": {"electrons_per_atom": 2.3, "centre_eV": -3.82, "lower_mark_eV": -7.2, "upper_mark_eV": -1.1}}, "states_at_the_fermi_level_per_eV_per_atom": 0.32, "mean_states_per_eV_per_atom_in_ranges_from_the_fermi_level": {"−1.5 to 0 eV": 0.9, "−0.3 to 0 eV": 0.37, "0 to 0.3 eV": 0.28, "0 to 1.5 eV": 0.28}, "shares_at_the_fermi_level_percent": {"Ru 4d": 61, "Pd 4d": 13, "Al 3p": 11, "Zn 3d": 1, "the rest": 14}, "states_at_the_fermi_level_per_eV_per_atom_of_its_element": {"Ru 4d": 0.77, "Pd 4d": 0.16, "Zn 3d": 0.016, "Al 3p": 0.14}}, "structure": {"cell": {"a": 6.002}, "sites": [["Ru", "4a", 0, 0, 0], ["Pd", "4b", 0.5, 0.5, 0.5], ["Zn", "4c", 0.25, 0.25, 0.25], ["Al", "4d", 0.75, 0.75, 0.75]], "relaxed_in": "r²SCAN", "starting_structure": "a calculated one from the Alexandria database"}, "ground_state": {"method": "r²SCAN", "program": "our DFT code", "energy_above_hull_meV_per_atom": 75, "magnetic_order": "none"}, "notes_on_the_results": {"notes": ["Within 1.5 eV of the Fermi level the density of states, per eV and atom and averaged over about 0.1 eV, is highest (2.49) at −1.15 eV. It stays above half of that from −1.28 to −0.98 eV. Within 1.5 eV of the Fermi level it is lowest (0.15) at +0.50 eV."]}, "run_times": {"this_property": ["Our DFT code, r²SCAN single point with density of states (4 atoms, 10×10×10 k-mesh, 19×19×19 k-mesh for the density of states): 14 s on 4 vCPUs (AMD EPYC)."]}}